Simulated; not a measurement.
{"formula": "ScAl3C3", "space_group": "P6_3/mmc", "property": "point defect", "of": {"defect": "Co on Sc's site"}, "method": {"name": "HSE06 supercell at one k-point, with the atoms held where r²SCAN left them after a search in PBEsol, and corrected for its size", "program": "VASP 6.6.1, with our DFT code for the band gap and the permittivities, and pydefect 0.10.1 for the correction", "known_error": "Twelve levels of V to Ni in five semiconductors, none an oxide or halide, lay 0.2 eV too near the valence band on average and up to 0.75."}, "notes": ["Charges from +2 to −2 were calculated, in a supercell of 126 atoms whose images lie 10.0 Å apart. There, at one mean-value k-point, away from Γ, VASP relaxed 27 defect structures with PBEsol, and then, with r²SCAN, the best at each charge that the defect held. A relaxation stops, often at its first step in the second functional, once it is predicted to gain under 4 meV more in the first or 8 meV in the second, and that gain is counted. One that runs out of steps may have up to 50 meV left. The size correction (after Kumagai and Oba) uses a static permittivity of 22 to over 200 by axis.", "An electron that might trap itself beside it wasn't sought.", "The remaining notes are on the crystal's structure and ground state.", "In an intermetallic compound, boride, carbide or silicide of a transition metal, the gap in r²SCAN can be too wide as well as too narrow."], "caution": "Some of these results are doubtful; see the notes after them.", "values": {}, "structure": {"cell": {"a": 3.346, "c": 16.722}, "sites": [["Sc", "2a", 0, 0, 0], ["Al", "2c", "1/3", "2/3", 0.25], ["Al", "4f", "1/3", "2/3", 0.6295], ["C", "2d", "1/3", "2/3", 0.75], ["C", "4f", "1/3", "2/3", 0.0869]], "relaxed_in": "r²SCAN", "starting_structure": "a measured one from the Crystallography Open Database"}, "ground_state": {"method": "r²SCAN", "program": "our DFT code", "energy_above_hull_meV_per_atom": 0, "magnetic_order": "none"}, "notes_on_the_results": {"notes": ["VASP then ran HSE06 on four of the defect's structures and on the perfect cell, with the atoms held. Those are the states that were stable in r²SCAN or might become so, and the hybrid hasn't tested any other charge. The valence-band top is the perfect cell's highest level, moved by r²SCAN's step from its k-point to the true top, and the gap of 0.7 eV is HSE06's by our DFT code.", "Its levels in HSE06 aren't settled, since not every run finished soundly.", "Counting from the valence-band top, the study from r²SCAN's energies, in the same gap, has (0/−1) not settled; (−1/−2) at 0.33 eV.", "These further numbers aren't settled. By HSE06's own states, at 0, −1 and −2, (−1/−2) lies 0.14 eV below the conduction-band bottom."]}, "run_times": {"this_property": ["Our DFT code, r²SCAN single point (14 atoms, 98 k-points): 6 s on 4 vCPUs (AMD EPYC).", "Our DFT code, HSE06 single point (14 atoms, 128 k-points): 22 s on 16 vCPUs (AMD EPYC).", "Our DFT code, r²SCAN single point with band energies (14 atoms, 162 k-points, bands at 4 k-points): 6 s on 4 vCPUs (AMD EPYC).", "Our DFT code, r²SCAN DFPT Γ-point phonons, permittivity and Born charges with their ground state (14 atoms, 128 k-points, 363-point k-mesh for the density and further k-points of its own for the field's response): 25 s on 16 vCPUs (AMD EPYC).", "Our DFT code, r²SCAN DFPT Γ-point phonons with their ground state (14 atoms, 507 k-points): 32 s on 16 vCPUs (AMD EPYC).", "pydefect, finite-size charge corrections, 32 runs: 3 to 14 s each on 4 vCPUs, summing to 2.5 min.", "Its runs, timed or not, include those on the perfect crystal, and the semilocal search for the defect's structures."]}}